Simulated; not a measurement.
{"formula": "Cs6Au4H", "space_group": "P4/mnc", "property": "orbital make-up of the electronic states", "method": {"name": "r²SCAN, with Löwdin's projections of the states", "program": "our DFT code", "known_error": "In our tests on 61 crystals, our DFT code and VASP agreed within 0.05 eV on a centre and 1 point on a share nine times in ten, but another choice of orbitals often changes a share by 10 to 60% of itself, and typically moves a centre by 0.1 eV, or by 0.3 for an early metal's d and 0.7 for a metal's p."}, "notes": ["Our DFT code projects the states on free atoms' orbitals, made orthogonal by Löwdin's method, and our own script averages over energy, so counts and shares are approximate.", "A shell's centre is the mean energy of the middle 80% of its filled states, over all its element's atoms, and its marks are the means around their 10% and 90% points. Its count includes its share of the bonds, so a formally empty shell has one too.", "Energies are from the Fermi level, and states are counted down to −12 eV, or −17 for Cs 5p. A shell may have gaps between its marks, so its centre is a mean and needn't be a level. Weight in a distant band can pull a mark far out, and the centre too.", "Densities of states are of both spins, and are converged to about 5%, except beside narrow peaks and in dips. Those at the Fermi level are averaged over about 0.1 eV, so beside a steep edge they take in its tail.", "The empty d shell of Cs isn't projected on, though those of Ca, Sr and Ba are. So the other atoms' figures take in part of that weight, and can read up to about a fifth higher than they would beside one of those three.", "These states are calculated without spin–orbit coupling, which would split Au 5d and Cs 5p."], "caution": "Some of these results are doubtful; see the notes after them.", "structure": {"cell": {"a": 9.203, "c": 10.624}, "sites": [["Cs", "4e", 0, 0, 0.2694], ["Cs", "8h", 0.144, 0.3096, 0], ["Au", "8g", 0.1114, 0.6114, 0.25], ["H", "2a", 0, 0, 0]], "relaxed_in": "r²SCAN", "starting_structure": "a calculated one from the Alexandria database"}, "values": {"filled_shells": {"Cs 5p": {"electrons_per_atom": 6.0, "centre_eV": -10.71, "lower_mark_eV": -11.1, "upper_mark_eV": -10.4}, "Au 5d": {"electrons_per_atom": 9.9, "centre_eV": -4.13, "lower_mark_eV": -4.7, "upper_mark_eV": -3.7}, "H 1s": {"electrons_per_atom": 1.6, "centre_eV": -2.93, "lower_mark_eV": -3.8, "upper_mark_eV": -2.9}}, "states_at_the_fermi_level_per_eV_per_atom": 0.52, "mean_states_per_eV_per_atom_in_ranges_from_the_fermi_level": {"−1.5 to 0 eV": 0.061, "−0.3 to 0 eV": 0.27, "0 to 0.3 eV": 0.53, "0 to 1.5 eV": 0.73}, "shares_at_the_fermi_level_percent": {"H 1s": 1, "Au 5d": 1, "the rest": 98}, "states_at_the_fermi_level_per_eV_per_atom_of_its_element": {"Au 5d": 0.011, "H 1s": 0.075}}, "ground_state": {"method": "r²SCAN", "program": "our DFT code", "energy_above_hull_meV_per_atom": 8, "magnetic_order": "none"}, "notes_on_the_results": {"notes": ["Within 1.5 eV of the Fermi level the density of states, per eV and atom and averaged over about 0.1 eV, is highest (1.36) at +1.35 eV. Unaveraged, it is under 0.002, as in a gap or a very light band, from about −1.98 to −0.48 eV.", "The rest of the states lies in shells that aren't named, such as most elements' outer s, or in no orbital, as between the atoms. At the Fermi level it is so large that the named shells are a poor description. Most metals' empty p shells aren't projected on, so their neighbours' counts and shares take in part of that weight.", "The remaining notes are on the crystal's structure and ground state.", "The ground state's Fermi level lies about 0.5 eV above a gap of about 1.5 eV, with 2 electrons between them for every 22 atoms."]}, "run_times": {"this_property": ["Our DFT code, r²SCAN single point with density of states (22 atoms, 4×4×4 k-mesh, 7×7×7 k-mesh for the density of states): 97 s on 16 vCPUs (Intel Xeon)."]}}